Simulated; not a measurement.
{"formula": "KYP2O7", "space_group": "P2_1/c", "property": "band gap", "method": {"name": "HSE06, without phonons or spin–orbit coupling, but for the values that name the coupling", "program": "dft"}, "notes": ["Coordinates of k are in the reciprocal axes of the conventional cell."], "structure": {"cell": {"a": 7.596, "b": 10.992, "c": 8.632, "beta": 107.6}, "sites": [["K", "4e", 0.1715, 0.1799, 0.0739], ["Y", "4e", 0.231, 0.5933, 0.2502], ["P", "4e", 0.1278, 0.6052, 0.8088], ["P", "4e", 0.4448, 0.6455, 0.6937], ["O", "4e", 0.0128, 0.5042, 0.7052], ["O", "4e", 0.0676, 0.7302, 0.7348], ["O", "4e", 0.128, 0.5982, 0.983], ["O", "4e", 0.334, 0.6152, 0.5205], ["O", "4e", 0.3376, 0.582, 0.8093], ["O", "4e", 0.365, 0.0876, 0.7553], ["O", "4e", 0.4584, 0.7196, 0.2341]], "relaxed_in": "r²SCAN", "starting_structure": "a calculated one from the Materials Project"}, "values": {"band_gap_eV": 6.91, "gap_type": "indirect", "valence_top_at": "zone-boundary point k = (0.5, 0, 0)", "conduction_bottom_at": "Γ", "least_direct_gap_eV": 6.99, "least_direct_gap_at": "Γ", "band_gap_with_spin_orbit_eV": 6.91}, "ground_state": {"method": "r²SCAN", "program": "dft", "energy_above_hull_meV_per_atom": 10, "band_gap_eV": 5.83, "magnetic_order": "none"}, "notes_on_the_results": {"notes": ["Spin–orbit coupling doesn't change the gap in r²SCAN on this structure, and so is taken not to change HSE06's."], "on_the_method": {"known_error": "In our tests on 19 crystals other than halides to which it gave over 6 eV, HSE06 missed the measured gap, mostly an edge of absorption, by 0.65 eV on average, and was usually too narrow."}}, "run_times": {"this_property": ["HSE06 single point with band energies (44 atoms, 8 k-points, bands at 4 k-points): 32 s on 32 vCPUs (AMD EPYC).", "r²SCAN+SOC single point with band energies (44 atoms, 20 k-points, with a search for the band edges over many further k-points): 44 s on 16 vCPUs (AMD EPYC).", "Together these used 29 vCPU-minutes.", "Of these, the runs added for a study of the band edges with spin–orbit coupling (methods run: r²SCAN+SOC) used 12 vCPU-minutes.", "A calculation may also rest on runs that weren't added for it."]}}